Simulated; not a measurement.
{"formula": "Gd2Zr2O7", "space_group": "Fd-3m", "property": "surface energy and band edges", "of": {"face": "(2 1 1)", "terminations": ["half a plane of GdZrO, with O at 0.32 Å beneath it as cut", "half a plane of GdZrO, with O at 0.32 Å beneath it as cut"]}, "method": {"name": "r²SCAN on a slab", "program": "dft"}, "notes": ["The cut leaves half of one plane on each side, and a face that ends in a whole plane can have very different values.", "The cut breaks 14.6 Gd–O (2.29 to 2.54 Å) and 7.3 Zr–O (2.09 Å) bonds per nm², for the two new faces together.", "The slab's two sides end in the same planes, but their atoms may lie differently, so its energy and stress are their means, and any pair of numbers has one for each.", "The slab is bare and stoichiometric. A learned potential (PET-OMat, with Tb for Gd) chose its cut.", "The remaining notes are on the crystal's structure and ground state.", "The gap in r²SCAN is typically 20 to 30% too narrow, by our tests.", "r²SCAN can choose the wrong magnetic order, or give one to a crystal that really has none."], "caution": "Some of these results are doubtful; see the notes after them.", "values": {"mean_surface_energy_J_per_m2": null, "ionisation_energy_eV": null, "electron_affinity_eV": null}, "structure": {"origin_choice": 2, "cell": {"a": 10.572}, "sites": [["Gd", "16c", 0, 0, 0], ["Zr", "16d", 0.5, 0.5, 0.5], ["O", "8a", 0.125, 0.125, 0.125], ["O", "48f", 0.4122, 0.125, 0.125]], "relaxed_in": "r²SCAN", "starting_structure": "a calculated one from the Materials Project", "slab": {"atoms": 176, "thickness_A": 17.3, "surface_cell": {"a": 7.48, "b": 18.31, "gamma": 90.0}}}, "ground_state": {"method": "r²SCAN", "program": "dft", "energy_above_hull_meV_per_atom": 19, "magnetic_order": "antiferromagnetic"}, "notes_on_the_results": {"notes": ["As cut, the slab has an electric field inside, from a polar cut or from charge that passes between its sides, and it wasn't relaxed. Another termination of this face needn't have one. Such a field tilts a slab's levels, and makes its energy depend on its thickness. So its figures are unreliable, and none is given as a value.", "The remaining notes are on the crystal's structure and ground state.", "Learned potentials relaxed some other structures of this formula and put them higher, and DFT didn't calculate them, so one may still be lower."], "on_the_method": {"known_error": "None applies, since it gives no value."}}, "run_times": {"this_property": ["The learned potential PET-OMat, first guess at the structure, which DFT may not use (22 atoms): 6 s on 4 vCPUs (Intel Xeon).", "The learned potential PET-OMat, screening and relaxations of candidate slabs, 6 runs: from 16 s (at most 96 atoms) to 4.7 min (at most 200 atoms, 4 faces) on 16 vCPUs, summing to 16 min.", "r²SCAN single point, 16 runs (spin-polarised): from 23 s (22 atoms, 90 k-points) to 29 min (176 atoms, 9 k-points, cell with vacuum) on 16 vCPUs (AMD EPYC), summing to 1.9 h.", "r²SCAN single point, 6 runs (spin-polarised, cell with vacuum): from 15 min (110 atoms, 48 k-points) to 1.7 h (176 atoms, 32 k-points) on 32 vCPUs, summing to 4.7 h.", "r²SCAN single point (22 atoms, 36 k-points, spin-polarised): 27 s on 4 vCPUs (AMD EPYC).", "r²SCAN single point, 2 runs (spin-polarised): 48 s (44 atoms, 24 k-points) and 56 s (22 atoms, 704 k-points) on 16 vCPUs.", "r²SCAN single point, 2 runs (spin-polarised): 5 s (44 atoms, 72 k-points) and 5 s (66 atoms, 6 k-points, cell with vacuum) on one H100 GPU.", "r²SCAN single point, 2 runs (22 atoms, spin-polarised): 26 s (42 k-points) and 88 s (72 k-points) on 4 vCPUs.", "r²SCAN relaxation in a fixed cell, 5 runs (spin-polarised, cell with vacuum): from 3.1 min (110 atoms, 3 k-points, 8 steps) to 12 min (176 atoms, 3 k-points, 15 steps) on 16 vCPUs (AMD EPYC), summing to 39 min.", "r²SCAN relaxation in a fixed cell (132 atoms, 15 k-points, spin-polarised, cell with vacuum, 6 steps): 12 min on 32 vCPUs (AMD EPYC).", "r²SCAN single point with band energies (132 atoms, 40 k-points, bands at 17 k-points, spin-polarised, cell with vacuum): 32 min on 32 vCPUs (Intel Xeon).", "r²SCAN single point with band energies, 2 runs (22 atoms, bands at 1 k-point, spin-polarised): 14 s (16 k-points) and 17 s (3×3×3 k-mesh) on 4 vCPUs (AMD EPYC).", "r²SCAN single point with band energies, 2 runs (6 k-points, spin-polarised, cell with vacuum): 5.7 min (110 atoms, bands at 17 k-points) and 25 min (176 atoms, bands at 11 k-points) on 16 vCPUs.", "HSE06 single point (22 atoms, 16 k-points, spin-polarised): 21 s on 16 vCPUs (AMD EPYC).", "HSE06 single point (88 atoms, 6 k-points, spin-polarised, cell with vacuum): 9.4 min on 32 vCPUs (AMD EPYC).", "r²SCAN relaxation in a fixed cell (66 atoms, 6 k-points, spin-polarised, cell with vacuum, 7 steps): 8 s on one H100 GPU.", "Together these used 233 vCPU-hours and 17 s of an H100.", "These runs were for 8 cuts of its faces together."]}}